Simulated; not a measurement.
{"formula": "Ge(SO3)2", "space_group": "P2_1/c", "property": "point defect", "of": {"defect": "Si on Ge's site"}, "method": {"name": "HSE06 supercell at one k-point, with the atoms held where r²SCAN left them after a search in PBEsol, and corrected for its size", "program": "VASP 6.6.1, with our DFT code for the band gap and the permittivities, and pydefect 0.10.1 for the correction"}, "notes": ["Charges from +2 to −2 were calculated, in a supercell of 72 atoms whose images lie 9.8 Å apart. There, at one mean-value k-point, away from Γ, VASP relaxed 18 defect structures with PBEsol, and then, with r²SCAN, the best at each charge that the defect held. A relaxation stops, often at its first step in the second functional, once it is predicted to gain under 4 meV more in the first or 8 meV in the second, and that gain is counted. One that runs out of steps may have up to 50 meV left. The size correction (after Kumagai and Oba) uses a static permittivity of 6.0 to 8.7 by axis.", "An electron that might trap itself beside it wasn't sought. Only the nearest neighbours are listed, so longer bonds may be left out.", "The remaining notes are on the crystal's structure and ground state.", "The gap in r²SCAN is typically 20 to 30% too narrow, by our tests."], "caution": "Some of these results are doubtful; see the notes after them.", "values": {"host_band_gap_eV": 5.07, "stable_charges": null, "transition_levels": [{"charges": "+1/0", "above_valence_band_eV": null, "below_conduction_band_eV": null}, {"charges": "0/-2", "above_valence_band_eV": null, "below_conduction_band_eV": null}]}, "structure": {"cell": {"a": 4.907, "b": 6.643, "c": 8.67, "beta": 123.88}, "sites": [["Ge", "2a", 0, 0, 0], ["S", "4e", 0.32, 0.1866, 0.8086], ["O", "4e", 0.206, 0.0934, 0.2457], ["O", "4e", 0.2771, 0.1717, 0.9733], ["O", "4e", 0.3035, 0.7152, 0.5857]], "relaxed_in": "r²SCAN", "starting_structure": "a guess, made by putting other elements into another crystal's structure, and relaxing or resizing it with learned potentials"}, "ground_state": {"method": "r²SCAN", "program": "our DFT code", "energy_above_hull_meV_per_atom": 32, "magnetic_order": "none"}, "notes_on_the_results": {"notes": ["VASP then ran HSE06 on four of the defect's structures and on the perfect cell, with the atoms held. Those are the states that were stable in r²SCAN or might become so, and the hybrid hasn't tested any other charge. The valence-band top is the perfect cell's highest level, moved by r²SCAN's step from its k-point to the true top, and the gap of 5.1 eV is HSE06's by our DFT code.", "The study in r²SCAN has these doubts. At a charge of −2, but for the move of the conduction-band bottom to HSE06's, electrons are bound hardly more deeply than in the perfect crystal, if at all, and may lie on the host. So that charge isn't counted. A hole traps itself beside it by 1.40 eV, and in the perfect crystal by 1.32 eV, so the defect hardly binds it, and the energy and levels at a charge of +1 aren't counted. Whether a charge more negative than 0 is stable isn't known, since that turns on an energy that this method can't give. The hybrid ran only on its structures, so a level beside a charge of +1 and −2 isn't settled here either.", "As the Fermi level rises through the gap, the defect's charge seems to go from +1 to 0, then −2. (+1/0) isn't settled, and came out 0.60 eV above the valence-band top and 4.46 eV below the conduction-band bottom. (0/−2) isn't settled, and came out 4.29 eV above the valence-band top and 0.78 eV below the conduction-band bottom. It takes more than one electron at once (negative U), and there the charge −1 lies 0.65 eV higher.", "Counting from the valence-band top, the study from r²SCAN's energies, in the same gap, has (+1/0) at 1.40 eV; (0/−2) at 4.31 eV. That study's energy at a charge of +1 isn't plain r²SCAN's, whose self-interaction tends to spread a carrier. The trapped hole's energy is taken from its orbital, as calculated in the same structure without that carrier. Not all of that study's levels are settled.", "At a charge of 0, it has 6 O at 1.79 Å, where Ge had 6 O at 1.89 Å. At a charge of +1, with one unpaired electron and 96% of the atoms' spin on one S and three O, it has 6 O at 1.74 to 1.86 Å, where Ge had 6 O at 1.89 Å. At a charge of −2, it has 6 O at 1.77 to 1.80 Å, where Ge had 6 O at 1.89 Å.", "With self-interaction taken out, the study in r²SCAN traps a hole 1.40 eV from the valence-band top, at a charge of +1. Methods can differ by half an eV or more on such a carrier, even on one structure.", "HSE06 often makes so wide a gap too narrow, by a few tenths of an eV or, in the widest, by over 2 eV, so levels may lie further from one edge or both than is given, and one just inside the true gap may be missed."], "on_the_method": {"known_error": "This sort of defect wasn't checked systematically, but donors' levels deeper than 0.1 eV were 0.3 eV from measured ones on average, and anion vacancies' 0.5 eV."}}, "run_times": {"this_property": ["Our DFT code, r²SCAN single point (18 atoms, 48 k-points): 13 s on 4 vCPUs (Intel Xeon).", "Our DFT code, HSE06 single point with band energies (18 atoms, 24 k-points, bands at 1 k-point): 39 s on 16 vCPUs (AMD EPYC).", "Our DFT code, r²SCAN single point with band energies (18 atoms, 72 k-points, bands at 4 k-points): 13 s on 4 vCPUs (AMD EPYC).", "Our DFT code, r²SCAN DFPT Γ-point phonons, permittivity and Born charges with their ground state (18 atoms, 48 k-points, further k-points of its own for the field's response): 35 s on 16 vCPUs (AMD EPYC).", "pydefect, finite-size charge corrections, 26 runs: 2 to 4 s each on 4 vCPUs (AMD EPYC), summing to 81 s.", "Its runs, timed or not, include those on the perfect crystal, and the semilocal search for the defect's structures."]}}